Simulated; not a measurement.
{"material": "amorphous Si₀.₇B₀.₃O₁.₈₅ on monolayer WSe₂", "family": "amorphous insulators on monolayer channels", "design": {"channel": "WSe2", "host": "Si", "guest": "B", "share": 0.3, "nitrogen": 0}, "what": "one periodic stack of amorphous Si₀.₇B₀.₃O₁.₈₅ and monolayer WSe₂, with two interfaces", "formula": "W12B14H8O91Se24Si33", "method": "A stack is periodic, with one perfect trigonal prismatic sheet of 12 formula units between the two faces of a film of the insulator. The film was melted and quenched alone by the learned potential PET-MAD, with every mass set to 25 u, and four hydrogens on each face, which extra anions balance (two H₂O in an oxide). Restraints kept it within 21 Å, the anions apart, and each hydrogen on an anion near its face. That potential, with D3's dispersion, laid the sheet on the film and set the stack's height. Then r²SCAN+rVV10 relaxed its atoms for up to about eight steps at Γ, and r²SCAN at one other k-point lined up the sheet and the film's middle by the potentials at their atoms. The insulator's edges are medians over 6 cells of the glass alone, which PET-MAD quenched and r²SCAN relaxed. They are from PBE0 with 1/ε∞ of exact exchange, in one snapshot of PET-MAD's zero-point and 300 K vibrations. The sheet is cut from the 2H crystal, as r²SCAN+rVV10 relaxes that. Its edges are the free sheet's in HSE06, each moved as spin–orbit coupling moves r²SCAN's. The code is our DFT code, but for the crystal, the spin–orbit shifts and the glass's ε∞, which are VASP's.", "check_against_measurements": {"summary": "This method failed its check, against 20 barriers for holes by photoemission on MoS₂ and WS₂ of one or more layers. A change of insulator was 1.31 eV off (root mean square), where 0.5 was allowed and predicting no change gives 1.28. The values were 1.0 eV off, and the worst, one each of TiO₂ and ZnO, 2.5 eV. Three changes of channel on silica were 0.95 eV off, against 0.57. Six conduction edges by internal photoemission were from 0.4 eV too low to 1.4 eV too high. These figures are from before hydrogen was tethered to the anions in the melt. The channel's gap, which the barrier for electrons subtracts, is unchecked, as are the density, the permittivity and the bonds.", "properties": {}}, "caveats": ["The barriers rest on the dipoles of the film's faces, which the potential and the assumed amount of hydrogen set, and the standard errors leave that out. The potential feels no long-range field, and nothing keeps a film unpolarised. So a stack's barriers are for the film's middle, between faces whose own can differ by 2 eV. An insulator that is grown on a sheet may meet it quite differently, and its screening of the sheet's gap isn't included.", "A stack has a gap if r²SCAN gives it over 0.3 eV at its one k-point. The others are averaged in, and the mean is unsound if they are the majority.", "By our own rule, a cell is partly crystallised if its cations' strongest Bragg peak is over half a perfect crystal's. Glassy ones have 0.15 to 0.4 of it, and some lie between.", "The hybrid's gaps of these glasses can miss those of real films by about 2 eV either way. Silica's is 9.9 eV against a measured 8.9 (Afanas'ev and Stesmans, 2000).", "The quick quench leaves defects in some films, such as molecules of water, or silicon with under four anions."], "against_photoemission": "This very pair wasn't compared. In the check's SiO₂ on multilayer WSe₂, the insulator's conduction edge over the channel's valence edge is 0.41 eV below one group's measured value. This design may miss by another amount.", "this_stack": {"electron_barrier_ev": 1.702, "hole_barrier_ev": 6.81, "r2scan_gap_at_one_k_point_ev": 0.094}, "mean_of_all_stacks": {"electron_barrier_ev": 2.28, "hole_barrier_ev": 6.232, "percent_with_a_gap": 81.25}, "partly_crystallised": false, "strongest_bragg_peak_of_the_cations": 0.194, "closest_pair_across_without_hydrogen": {"atoms": "Se–O", "angstrom": 3.03}, "hydrogens_on_no_anion": 0, "oxygens_with_two_or_more_hydrogens": 1, "silicons_with_under_four_anions": 1, "quench_ps": 13.8, "structure_from_learned_potential": {"lattice_angstrom": [[11.424, 0.0, 0.0], [-5.712, 9.894, 0.0], [0.0, 0.0, 26.668]], "sites_fractional": [["W", 0.1544, 0.6684, 0.0474], ["Se", 0.8205, 0.3342, 0.9857], ["Se", 0.8222, 0.3356, 0.1107], ["W", 0.3213, 0.0017, 0.0481], ["Se", 0.9879, 0.6689, 0.9854], ["Se", 0.9886, 0.6682, 0.1102], ["W", 0.1551, 0.1679, 0.0481], ["Se", 0.8229, 0.8353, 0.986], ["Se", 0.8211, 0.8341, 0.1103], ["W", 0.3206, 0.5004, 0.0477], ["Se", 0.9881, 0.1673, 0.9857], ["Se", 0.9883, 0.1683, 0.1104], ["W", 0.4877, 0.8346, 0.0478], ["Se", 0.1542, 0.5009, 0.9851], ["Se", 0.1544, 0.5021, 0.1093], ["W", 0.488, 0.3342, 0.048], ["Se", 0.1554, 0.0017, 0.9856], ["Se", 0.1552, 0.0017, 0.1107], ["W", 0.6549, 0.668, 0.0477], ["Se", 0.3215, 0.3334, 0.9854], ["Se", 0.3216, 0.3349, 0.1103], ["W", 0.8216, 0.0014, 0.0482], ["Se", 0.4878, 0.6673, 0.9856], ["Se", 0.4875, 0.6676, 0.1097], ["W", 0.6551, 0.1681, 0.0487], ["Se", 0.3214, 0.8356, 0.9852], ["Se", 0.3208, 0.8347, 0.1096], ["W", 0.8216, 0.5015, 0.048], ["Se", 0.489, 0.1674, 0.9867], ["Se", 0.4876, 0.168, 0.1109], ["W", 0.9891, 0.8354, 0.0481], ["Se", 0.6547, 0.5007, 0.9854], ["Se", 0.6544, 0.5015, 0.1099], ["W", 0.9876, 0.3343, 0.0478], ["Se", 0.6551, 0.0021, 0.986], ["Se", 0.6541, 0.0002, 0.1106], ["Si", 0.4551, 0.0485, 0.399], ["Si", 0.7483, 0.0227, 0.7727], ["Si", 0.6003, 0.2072, 0.6717], ["O", 0.7653, 0.5686, 0.2252], ["O", 0.5541, 0.0133, 0.367], ["Si", 0.415, 0.1573, 0.8514], ["O", 0.1456, 0.6763, 0.6681], ["O", 0.7275, 0.6495, 0.7308], ["O", 0.5976, 0.5058, 0.597], ["Si", 0.8866, 0.4336, 0.4063], ["Si", 0.4738, 0.4939, 0.3136], ["O", 0.2664, 0.6188, 0.5944], ["O", 0.1728, 0.2365, 0.4957], ["O", 0.1835, 0.3984, 0.2169], ["Si", 0.7572, 0.0656, 0.6688], ["Si", 0.1712, 0.6794, 0.6082], ["O", 0.1143, 0.0359, 0.7323], ["O", 0.6503, 0.8433, 0.375], ["O", 0.0359, 0.4682, 0.4223], ["O", 0.5819, 0.6285, 0.3434], ["O", 0.719, 0.0332, 0.4397], ["O", 0.6118, 0.9287, 0.6646], ["O", 0.2824, 0.1524, 0.6697], ["O", 0.9578, 0.0285, 0.538], ["Si", 0.7229, 0.7893, 0.8398], ["Si", 0.5049, 0.9337, 0.7046], ["O", 0.6762, 0.5462, 0.4856], ["O", 0.2322, 0.4958, 0.4808], ["Si", 0.0659, 0.8758, 0.731], ["O", 0.9807, 0.6377, 0.8533], ["B", 0.4785, 0.293, 0.3757], ["O", 0.1172, 0.5805, 0.8013], ["O", 0.5099, 0.0954, 0.4551], ["O", 0.7944, 0.5412, 0.6561], ["Si", 0.5455, 0.4022, 0.4742], ["O", 0.2908, 0.4567, 0.6605], ["O", 0.2793, 0.1426, 0.8266], ["O", 0.8426, 0.7649, 0.8581], ["Si", 0.2792, 0.3966, 0.5052], ["Si", 0.3072, 0.4355, 0.7196], ["O", 0.1123, 0.5042, 0.3106], ["O", 0.2471, 0.0644, 0.5847], ["O", 0.8671, 0.4096, 0.3467], ["B", 0.2128, 0.1028, 0.6272], ["O", 0.9946, 0.8028, 0.7817], ["O", 0.3319, 0.4928, 0.3086], ["O", 0.8062, 0.152, 0.8099], ["B", 0.2336, 0.7776, 0.6995], ["Si", 0.9593, 0.0584, 0.5951], ["O", 0.7879, 0.2919, 0.4337], ["O", 0.7974, 0.466, 0.5635], ["O", 0.6608, 0.8236, 0.8891], ["O", 0.4601, 0.0512, 0.5534], ["O", 0.0825, 0.0925, 0.629], ["Si", 0.9936, 0.7869, 0.8431], ["O", 0.9367, 0.6536, 0.5121], ["O", 0.7394, 0.1973, 0.6696], ["O", 0.2814, 0.5997, 0.3894], ["B", 0.7963, 0.4759, 0.2474], ["B", 0.9774, 0.8822, 0.4419], ["Si", 0.0195, 0.1224, 0.4861], ["O", 0.3115, 0.9134, 0.4054], ["O", 0.4804, 0.053, 0.6818], ["O", 0.7791, 0.3519, 0.7755], ["B", 0.6243, 0.7619, 0.3345], ["O", 0.7486, 0.0425, 0.2606], ["O", 0.006, 0.0151, 0.4445], ["Si", 0.5989, 0.5637, 0.767], ["O", 0.8087, 0.102, 0.3467], ["O", 0.6063, 0.2878, 0.621], ["O", 0.669, 0.3831, 0.2675], ["O", 0.2371, 0.9334, 0.5019], ["O", 0.6383, 0.8093, 0.2865], ["Si", 0.9543, 0.4119, 0.2988], ["O", 0.8514, 0.7791, 0.4526], ["O", 0.501, 0.643, 0.6081], ["B", 0.1259, 0.4827, 0.7736], ["O", 0.6087, 0.4417, 0.7936], ["O", 0.7268, 0.7232, 0.636], ["O", 0.4433, 0.3572, 0.3412], ["O", 0.3795, 0.0223, 0.883], ["O", 0.1145, 0.9053, 0.8712], ["B", 0.6087, 0.6247, 0.6133], ["Si", 0.3397, 0.5344, 0.6078], ["O", 0.3473, 0.7307, 0.3048], ["Si", 0.2035, 0.8478, 0.4503], ["O", 0.5519, 0.3587, 0.4172], ["O", 0.2457, 0.5101, 0.753], ["O", 0.295, 0.4179, 0.5651], ["O", 0.2987, 0.675, 0.2068], ["Si", 0.699, 0.4479, 0.6098], ["O", 0.1995, 0.8628, 0.7216], ["Si", 0.8296, 0.6307, 0.4672], ["O", 0.4175, 0.4229, 0.4802], ["B", 0.6412, 0.4819, 0.2488], ["O", 0.9377, 0.203, 0.4816], ["O", 0.2475, 0.8367, 0.5917], ["O", 0.4658, 0.5071, 0.7326], ["O", 0.5329, 0.4956, 0.2575], ["O", 0.7718, 0.9114, 0.7994], ["O", 0.2879, 0.8813, 0.2435], ["O", 0.8394, 0.0675, 0.6178], ["O", 0.8551, 0.5514, 0.422], ["O", 0.6006, 0.6576, 0.8122], ["O", 0.5899, 0.9721, 0.7575], ["O", 0.4916, 0.2902, 0.8885], ["B", 0.0138, 0.5479, 0.836], ["O", 0.0717, 0.8482, 0.4284], ["Si", 0.189, 0.5697, 0.4392], ["Si", 0.3622, 0.7926, 0.2484], ["O", 0.5869, 0.296, 0.7155], ["O", 0.9574, 0.8039, 0.6845], ["Si", 0.8044, 0.6795, 0.678], ["O", 0.915, 0.4795, 0.2524], ["O", 0.8327, 0.0628, 0.7194], ["O", 0.362, 0.7967, 0.7056], ["O", 0.7052, 0.1731, 0.5185], ["O", 0.2322, 0.2746, 0.731], ["O", 0.5271, 0.1851, 0.8071], ["O", 0.5239, 0.8952, 0.2386], ["Si", 0.5554, 0.156, 0.511], ["Si", 0.788, 0.1766, 0.4687], ["O", 0.1931, 0.7034, 0.4618], ["O", 0.9386, 0.4119, 0.8508], ["Si", 0.8819, 0.3134, 0.8019], ["B", 0.6366, 0.9151, 0.2626], ["B", 0.2103, 0.1551, 0.7129], ["O", 0.03, 0.5929, 0.5798], ["O", 0.5434, 0.2912, 0.5129], ["Si", 0.2977, 0.9689, 0.5582], ["Si", 0.6826, 0.9967, 0.3815], ["O", 0.4371, 0.1599, 0.3678], ["B", 0.9223, 0.5722, 0.5521], ["Si", 0.624, 0.3157, 0.7744], ["O", 0.9197, 0.2613, 0.2819], ["Si", 0.2669, 0.5824, 0.3293], ["O", 0.014, 0.3578, 0.7664], ["B", 0.8242, 0.133, 0.2967], ["H", 0.255, 0.5779, 0.2133], ["H", 0.33, 0.9666, 0.2609], ["H", 0.0873, 0.3368, 0.2168], ["H", 0.2141, 0.3881, 0.2495], ["H", 0.5862, 0.8383, 0.8829], ["H", 0.2795, 0.9592, 0.881], ["H", 0.1995, 0.0596, 0.8398], ["H", 0.5352, 0.3749, 0.8707]]}, "structure_after_r2scan": {"lattice_angstrom": [[11.424, 0.0, 0.0], [-5.712, 9.894, 0.0], [0.0, 0.0, 26.668]], "sites_fractional": [["W", 0.1419, 0.6976, 0.0506], ["Se", 0.8077, 0.3633, 0.9879], ["Se", 0.8094, 0.3644, 0.1135], ["W", 0.3089, 0.0303, 0.0509], ["Se", 0.9755, 0.6977, 0.9878], ["Se", 0.9756, 0.6969, 0.1136], ["W", 0.1427, 0.1969, 0.0505], ["Se", 0.8107, 0.8643, 0.9885], ["Se", 0.8089, 0.8632, 0.1137], ["W", 0.3083, 0.5298, 0.0506], ["Se", 0.9751, 0.1961, 0.988], ["Se", 0.9762, 0.1977, 0.1131], ["W", 0.4752, 0.8636, 0.0511], ["Se", 0.1419, 0.5306, 0.9877], ["Se", 0.1407, 0.5302, 0.1123], ["W", 0.4758, 0.3633, 0.0505], ["Se", 0.1427, 0.0302, 0.9878], ["Se", 0.1427, 0.0309, 0.1136], ["W", 0.6426, 0.6974, 0.0506], ["Se", 0.3092, 0.3634, 0.9877], ["Se", 0.3096, 0.3636, 0.113], ["W", 0.8087, 0.0298, 0.051], ["Se", 0.4749, 0.6968, 0.9884], ["Se", 0.4753, 0.6963, 0.1134], ["W", 0.6424, 0.1969, 0.0512], ["Se", 0.3089, 0.8637, 0.9881], ["Se", 0.3085, 0.864, 0.1134], ["W", 0.809, 0.5307, 0.0506], ["Se", 0.476, 0.1961, 0.9887], ["Se", 0.4756, 0.1971, 0.1137], ["W", 0.9763, 0.8639, 0.051], ["Se", 0.6423, 0.5306, 0.9877], ["Se", 0.6418, 0.5301, 0.1129], ["W", 0.9747, 0.3634, 0.0502], ["Se", 0.6421, 0.0302, 0.9883], ["Se", 0.6421, 0.0299, 0.1138], ["Si", 0.4583, 0.0371, 0.3977], ["Si", 0.7503, 0.018, 0.7748], ["Si", 0.6008, 0.2009, 0.6727], ["O", 0.7821, 0.5731, 0.227], ["O", 0.5558, 0.999, 0.3665], ["Si", 0.4134, 0.1591, 0.8493], ["O", 0.1508, 0.6675, 0.669], ["O", 0.7226, 0.6504, 0.7274], ["O", 0.5992, 0.4989, 0.5951], ["Si", 0.8914, 0.4241, 0.4042], ["Si", 0.4847, 0.4864, 0.3108], ["O", 0.2646, 0.606, 0.5938], ["O", 0.1731, 0.2231, 0.4987], ["O", 0.1657, 0.4129, 0.2188], ["Si", 0.7621, 0.0632, 0.67], ["Si", 0.1748, 0.6718, 0.6092], ["O", 0.1091, 0.0236, 0.7302], ["O", 0.6566, 0.8329, 0.3729], ["O", 0.0401, 0.4602, 0.4218], ["O", 0.594, 0.6192, 0.3414], ["O", 0.7224, 0.0214, 0.4386], ["O", 0.6164, 0.925, 0.6661], ["O", 0.283, 0.1408, 0.6699], ["O", 0.9507, 0.0154, 0.5386], ["Si", 0.7204, 0.7803, 0.8399], ["Si", 0.5087, 0.9293, 0.7059], ["O", 0.6778, 0.5348, 0.4846], ["O", 0.2328, 0.4813, 0.4808], ["Si", 0.0639, 0.8647, 0.7299], ["O", 0.9859, 0.6348, 0.853], ["B", 0.4846, 0.2837, 0.3739], ["O", 0.1206, 0.5728, 0.8021], ["O", 0.5137, 0.0851, 0.4539], ["O", 0.7906, 0.5322, 0.6566], ["Si", 0.5471, 0.3907, 0.4733], ["O", 0.297, 0.4523, 0.6609], ["O", 0.2841, 0.1293, 0.8151], ["O", 0.8403, 0.7546, 0.8563], ["Si", 0.2804, 0.3831, 0.506], ["Si", 0.3071, 0.4244, 0.72], ["O", 0.1183, 0.4909, 0.3131], ["O", 0.2556, 0.0566, 0.5847], ["O", 0.8741, 0.4048, 0.3446], ["B", 0.2167, 0.0959, 0.6262], ["O", 0.9876, 0.7866, 0.7791], ["O", 0.3438, 0.487, 0.3071], ["O", 0.8082, 0.1451, 0.813], ["B", 0.2371, 0.7707, 0.7004], ["Si", 0.9518, 0.0298, 0.5974], ["O", 0.7927, 0.2809, 0.4309], ["O", 0.7994, 0.4563, 0.5648], ["O", 0.6572, 0.8116, 0.8889], ["O", 0.4667, 0.0415, 0.5525], ["O", 0.0912, 0.0911, 0.6251], ["Si", 0.9922, 0.7801, 0.8413], ["O", 0.937, 0.6398, 0.5116], ["O", 0.7405, 0.193, 0.6697], ["O", 0.2885, 0.5842, 0.3897], ["B", 0.811, 0.4741, 0.2441], ["B", 0.9818, 0.871, 0.4431], ["Si", 0.0197, 0.109, 0.4882], ["O", 0.3136, 0.9046, 0.4053], ["O", 0.4817, 0.0463, 0.6823], ["O", 0.7866, 0.3426, 0.7732], ["B", 0.6318, 0.7516, 0.3322], ["O", 0.7516, 0.0309, 0.2601], ["O", 0.0125, 0.004, 0.4463], ["Si", 0.6019, 0.5587, 0.7661], ["O", 0.8115, 0.0928, 0.3459], ["O", 0.6028, 0.28, 0.6219], ["O", 0.6795, 0.3724, 0.2583], ["O", 0.2417, 0.9199, 0.5028], ["O", 0.6412, 0.7969, 0.2844], ["Si", 0.9629, 0.4045, 0.2968], ["O", 0.8544, 0.7679, 0.4523], ["O", 0.5035, 0.6372, 0.607], ["B", 0.1297, 0.4742, 0.7751], ["O", 0.6293, 0.4474, 0.7924], ["O", 0.7318, 0.7179, 0.6321], ["O", 0.4548, 0.349, 0.3382], ["O", 0.3769, 0.0301, 0.8844], ["O", 0.114, 0.9063, 0.8654], ["B", 0.6117, 0.6191, 0.6109], ["Si", 0.3426, 0.5263, 0.6077], ["O", 0.3513, 0.7219, 0.3068], ["Si", 0.2083, 0.8363, 0.4507], ["O", 0.5535, 0.3487, 0.4162], ["O", 0.2484, 0.5022, 0.753], ["O", 0.3012, 0.4102, 0.5654], ["O", 0.278, 0.6877, 0.2109], ["Si", 0.6979, 0.4391, 0.61], ["O", 0.1993, 0.8537, 0.7217], ["Si", 0.8315, 0.6186, 0.4662], ["O", 0.4171, 0.4076, 0.4799], ["B", 0.6544, 0.4773, 0.2454], ["O", 0.9426, 0.1931, 0.4791], ["O", 0.2553, 0.8294, 0.5932], ["O", 0.4639, 0.4876, 0.7342], ["O", 0.5442, 0.4878, 0.2551], ["O", 0.7714, 0.9032, 0.7995], ["O", 0.3083, 0.9016, 0.2598], ["O", 0.85, 0.069, 0.6209], ["O", 0.8573, 0.5398, 0.4211], ["O", 0.5983, 0.6509, 0.8107], ["O", 0.5923, 0.9691, 0.7589], ["O", 0.4678, 0.2948, 0.884], ["B", 0.0163, 0.5427, 0.8364], ["O", 0.0747, 0.8346, 0.4301], ["Si", 0.194, 0.5573, 0.4385], ["Si", 0.3636, 0.797, 0.2531], ["O", 0.5884, 0.2892, 0.7168], ["O", 0.959, 0.7943, 0.6822], ["Si", 0.8043, 0.674, 0.6763], ["O", 0.9295, 0.4793, 0.2514], ["O", 0.8351, 0.0617, 0.7216], ["O", 0.3658, 0.7918, 0.7071], ["O", 0.7109, 0.1653, 0.5164], ["O", 0.226, 0.2628, 0.7291], ["O", 0.5397, 0.1904, 0.8108], ["O", 0.5248, 0.8861, 0.2396], ["Si", 0.5603, 0.1458, 0.5095], ["Si", 0.7929, 0.1664, 0.4665], ["O", 0.2018, 0.6931, 0.4612], ["O", 0.9388, 0.4075, 0.8515], ["Si", 0.8858, 0.3059, 0.8036], ["B", 0.6389, 0.9043, 0.2616], ["B", 0.2074, 0.1435, 0.7119], ["O", 0.0321, 0.5902, 0.5812], ["O", 0.5475, 0.2806, 0.5118], ["Si", 0.3045, 0.9601, 0.5587], ["Si", 0.6864, 0.9852, 0.3802], ["O", 0.4438, 0.1506, 0.3666], ["B", 0.9237, 0.563, 0.5528], ["Si", 0.6339, 0.3142, 0.7751], ["O", 0.9184, 0.2516, 0.281], ["Si", 0.2744, 0.5714, 0.329], ["O", 0.0195, 0.3479, 0.7694], ["B", 0.8261, 0.1237, 0.2955], ["H", 0.246, 0.5909, 0.2126], ["H", 0.3707, 0.9962, 0.2553], ["H", 0.1151, 0.3528, 0.1915], ["H", 0.215, 0.3746, 0.2345], ["H", 0.5697, 0.8037, 0.8861], ["H", 0.278, 0.9648, 0.8816], ["H", 0.2024, 0.0502, 0.8296], ["H", 0.5242, 0.3801, 0.8677]]}, "definitions": "The barrier for holes is the channel's valence edge less the insulator's, and that for electrons is the insulator's conduction edge less the channel's. By our own rule, the glass's valence edge passes over one filled level for every 20 anions, which in oxides usually puts it 0.2 to 0.7 eV under the highest, and with nitrogen can put it further. Its conduction edge passes over up to as many empty levels that are spread over fewer than ten atoms.", "run_times": ["r²SCAN and HSE06 on the channel in our DFT code, 2 runs (3 to 12 atoms): 24 to 45 s each on 16 vCPUs (AMD EPYC, Intel Xeon).", "melt, quench and vibrations of the glass with PET-MAD, 6 runs (114 atoms): 1,410 to 1,624 s each on 4 vCPUs (Intel Xeon).", "r²SCAN relaxation of the glass in our DFT code, 6 runs (114 atoms): 111 to 487 s each on 16 vCPUs (AMD EPYC, Intel Xeon).", "levels of the glass in our DFT code, once with HSE06 and twice with dielectric-dependent PBE0, 6 runs (114 atoms): 190 to 343 s each on 16 vCPUs (AMD EPYC).", "melt and quench of the film with PET-MAD, 16 runs (146 atoms): 2,029 to 3,299 s each on 4 vCPUs (AMD EPYC).", "relaxation of the sheet on the film with PET-MAD and D3, 16 runs (182 atoms): 322 to 1,166 s each on 4 vCPUs (AMD EPYC, Intel Xeon).", "r²SCAN+rVV10 relaxation of the stack in our DFT code, 16 runs (182 atoms): 78 to 187 s each on 16 vCPUs (AMD EPYC, Intel Xeon)."]}